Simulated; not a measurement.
{"formula": "LaAg2In3", "space_group": "C2/m", "property": "relaxed structure and formation energy", "method": {"name": "r²SCAN", "program": "dft", "known_error": "On alloys and other crystals with few anions or none in our tests, it missed measured formation enthalpies by 0.05 eV per atom and volumes by 1.5% on average. Its competing phases and elements may have used any of our builds. Put on one zero, their energies agreed within 0.13 meV per atom in nine of ten, but about one magnetic run in fifty ended in another state."}, "notes": ["The hull is built from a list of measured and predicted phases of these elements, in the same method. Most of those were relaxed by a learned potential and then loosely by DFT, which in a few left the potential's cell as it was.", "In our tests the cohesive energies of 22 transition metals missed by 0.4 eV per atom on average, and a compound carries its elements' errors in proportion.", "The states at the Fermi level are averaged over about 0.1 eV.", "A label such as Ag1 counts that element's sites, in the structure's order.", "The formation energy is relative to double hcp La, fcc Ag and tetragonal In.", "Our list of phases has no other structure of this formula, so none was compared."], "structure": {"cell": {"a": 17.489, "b": 4.73, "c": 7.537, "beta": 110.71}, "sites": [["La", "4i", 0.1212, 0, 0.1735], ["Ag", "4i", 0.2262, 0, 0.7023], ["Ag", "4i", 0.4912, 0, 0.1771], ["In", "4i", 0.0606, 0, 0.6828], ["In", "4i", 0.3167, 0, 0.094], ["In", "4i", 0.3431, 0, 0.5056]], "relaxed_in": "r²SCAN", "before_relaxation": {"source": "a calculated one from the Alexandria database", "space_group": "C2/m", "cell": {"a": 17.507, "b": 4.79, "c": 7.584, "beta": 110.7}, "sites": [["La", "4i", 0.1225, 0, 0.1755], ["Ag", "4i", 0.2268, 0, 0.6963], ["Ag", "4i", 0.492, 0, 0.1779], ["In", "4i", 0.0604, 0, 0.6854], ["In", "4i", 0.3164, 0, 0.0896], ["In", "4i", 0.3467, 0, 0.5064]]}}, "values": {"formation_energy_eV_per_atom": -0.341, "energy_above_hull_meV_per_atom": 57, "cohesive_energy_eV_per_atom": 3.15, "band_gap_eV": 0.0, "states_at_fermi_level_per_eV_per_atom": 0.4, "unenhanced_sommerfeld_coefficient_mJ_per_K2_per_mol_of_atoms": 0.95, "density_g_per_cm3": 7.96, "volume_Å3_per_atom": 24.3, "magnetic_order": "none", "dimensions_of_bonding": 3, "is_polar": false, "nearest_neighbours_Å": {"Ag–Ag": 2.79, "Ag–In": 2.81, "In–In": 2.82, "La–In": 3.28}, "neighbours": {"La": "8 In at 3.28 to 3.80 Å and 7 Ag at 3.29 to 3.75 Å", "Ag1": "7 In at 2.81 to 3.05 Å and 3 La (2 at 3.44 and 1 at 3.75 Å)", "Ag2": "1 Ag at 2.79 Å, 4 In (2 at 2.86, 1 at 2.89 and 1 at 3.04 Å) and 4 La (2 at 3.29 and 2 at 3.57 Å)", "In1": "5 In (1 at 2.82, 2 at 3.24 and 2 at 3.48 Å), 3 Ag (1 at 2.85 and 2 at 2.86 Å) and 2 La at 3.47 and 3.70 Å", "In2": "4 Ag (1 at 2.81, 1 at 2.89 and 2 at 3.05 Å), 5 In (1 at 2.97, 2 at 3.24 and 2 at 3.27 Å) and 3 La (2 at 3.52 and 1 at 3.67 Å) [distorted cuboctahedron]", "In3": "4 Ag (2 at 2.86, 1 at 2.92 and 1 at 3.04 Å), 3 In (1 at 2.97 and 2 at 3.48 Å) and 3 La (2 at 3.28 and 1 at 3.80 Å)"}, "lowest_mixture_of_other_formulas": [{"formula": "La4AgIn12", "space_group": "Im-3m", "share_of_atoms": 0.708, "formation_energy_eV_per_atom": -0.562, "structure_is_from": "Alexandria"}, {"formula": "Ag", "share_of_atoms": 0.292}], "energy_above_that_mixture_meV_per_atom": 57}, "notes_on_the_results": {"notes": ["DFT reaches this structure both by itself and after a learned potential has taken the relaxation's first steps. No distortion of lower symmetry was looked for, except any that an order of spins or orbitals brings, so the crystal may be unstable against one.", "No lower state came from starting with parallel or opposed spins."]}, "run_times": {"relaxation_and_ground_state": ["The learned potential PET-MAD, first guess at the structure, which DFT may not use (12 atoms): 9 s on 4 vCPUs (Intel Xeon).", "r²SCAN single point, 4 runs (12 atoms): from 15 s (135 k-points, light settings) to 28 s (36 k-points, spin-polarised) on 4 vCPUs (Intel Xeon), summing to 85 s.", "r²SCAN single point, 9 runs: from 10 s (12 atoms, 135 k-points, spin-polarised, light settings) to 57 s (24 atoms, 64 k-points, spin-polarised, light settings) on 16 vCPUs (Intel Xeon), summing to 3.8 min.", "r²SCAN relaxation, 3 runs (12 atoms): from 18 s (60 k-points, 4 steps) to 34 s (405 k-points, 5 steps) on 16 vCPUs (Intel Xeon), summing to 81 s.", "r²SCAN single point with band energies (12 atoms, 160 k-points, bands at 214 k-points): 13 s on 16 vCPUs (AMD EPYC).", "Together these used 91 vCPU-minutes."]}}